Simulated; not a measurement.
{"title": "PHC(CH₃)₃* → PH* + H* + CH₂C(CH₃)₂(g), at two bonded surface atoms (Ga–PHC(CH₃)₃ and P–H) on GaP(110)", "sort": "β-hydride elimination", "process": "epitaxy on GaP from the vapour, or its doping, pretreatment or contamination", "equation": "PHC(CH₃)₃* → PH* + H* + CH₂C(CH₃)₂(g)", "surface": "GaP(110): unreconstructed, and the face of cleavage rather than the usual one of growth. It is clean but for the reacting site. The site is two bonded surface atoms (Ga and P), of which the first bears PHC(CH₃)₃ and the second H. In the equation, * marks a group on the surface.", "series": [{"series": "β-hydride elimination, as the crystal changes (reaction: PHC(CH₃)₃* → PH* + H* + CH₂C(CH₃)₂(g); face: (110); cover of the other sites: none; site: two bonded surface atoms; other atom's group: H)", "what_changes": "the crystal", "here": "GaP, at two bonded surface atoms (Ga–PHC(CH₃)₃ and P–H)"}, {"series": "β-hydride elimination, as the reaction changes (crystal: GaP; face: (110); cover of the other sites: none; site: two bonded surface atoms; other atom's group: H)", "what_changes": "the reaction", "here": "PHC(CH₃)₃* → PH* + H* + CH₂C(CH₃)₂(g), at two bonded surface atoms (Ga–PHC(CH₃)₃ and P–H)"}], "method": {"slab": "The slab has 5 atomic layers, and was built at the bulk's r²SCAN+rVV10 lattice constants. Its lowest layer is held, as is the underside's ending of H. The top's reconstruction and cover were chosen, and weren't tested against others. For this record DFT relaxed all but the 24 held atoms of the slab's 88 (Ga₃₀P₃₁C₄H₂₃), in a periodic cell of 11.53 by 10.87 Å at 90° (1.25 nm²) that is 27.5 Å high.", "dft": "Plane-wave PAW DFT in our DFT code, with a cutoff of 510 eV (around which the plane waves fade out), a 2×2 mesh of k-points shifted from Γ by 0.5 and 0.5 of a step, Gaussian smearing of 0.02 eV and a dipole correction. Each gas is one molecule in a box, at the same cutoff. Structures were converged on r²SCAN+rVV10's own forces, to 0.03 eV/Å unless a doubt says otherwise, by our optimiser, in which a learned potential only chooses the next point. Each energy is then a single point with a search for lower electronic states, magnetic ones included. The values in HSE06-D3(BJ), rev-vdW-DF2 and RPBE are such single points on r²SCAN+rVV10's structures, and not those methods' own minima or saddles. RPBE has no dispersion term, so can put a state that dispersion binds, as it does a large adsorbed molecule, far too high.", "search": "Paths were searched with the potential PET-MAD (PET-MAD-S 1.6, learned from r²SCAN without spin), with D3(BJ) added. From 9 choices of reacting atoms it relaxed 112 poses with the bonds half made, tried to climb from 20 of them to saddles, and drove the bonds from 10 other starts, and found 4 paths, repeats included. The choices were of these sorts: the group's β H atom goes to a surface P atom that is three or more bonds from its site; the group's β H atom goes to a surface P atom that is bonded to its site. 3 of the lowest paths were then tried in DFT. The record gives one that runs downhill from the gas if there is one, and otherwise the lowest, preferring those without side reactions. Each saddle has a negative curvature in DFT, and was followed down on both sides. A lower path, or another reaction altogether, may exist.", "zero_point_terms": "They are harmonic, from the vibrations of 19 atoms at and around the reacting bonds, with all the others held. Each is for r²SCAN+rVV10's own states, and needn't suit a method whose value is between others.", "warnings": "The optimiser's points go through the program's interface for dynamics, which can warn of a trajectory's energy whenever the search jumps to an unrelated structure. A real change of electronic state at a given structure shows against its single point, and is then listed as a doubt."}, "known_errors": ["Too few measurements were found to check this sort of step. Against 2 barriers to ethylene's leaving from ethyl groups on Si(001), with and without Ge, with zero-point terms added and the lowest of our mechanisms for each, r²SCAN+rVV10 was off by 0.06 eV on average (3% of their mean size), and too high in 1. On the same structures the error was 0.17 eV (9%) in HSE06-D3(BJ), 0.16 eV (8%) in rev-vdW-DF2, 0.59 eV (31%) in RPBE. Both references rest on desorption peaks with an assumed prefactor, and are uncertain by about 15%.", "In 94 random steps of this kind, a second search with two to four times the tries found a path more than 0.1 eV lower, or one with no barrier, in 6, where barriers averaged 1.0 eV. Six slower ones hadn't ended, and neither search can find a mechanism that wasn't among its routes.", "On our structures, mostly of non-metals, VASP's single points repeated 133 of r²SCAN+rVV10's barriers to 0.008 eV on average (1% of their mean size), and 159 reaction energies to 0.012 eV (1%). A finer k-mesh moved such values by under 0.01 eV on average (under 1%), and by 0.17 eV at most.", "Energies are electronic ones, extrapolated to no smearing, with no zero-point, thermal or entropy terms and no spin–orbit coupling. They hold for this slab and coverage, and the slab's size wasn't varied for this case."], "reacting_bonds": {"site_and_mechanism": "the group's β H atom goes to a surface P atom that is bonded to its site", "bonds_to_form": ["H77–P3"], "bonds_to_break": ["C76–H77", "P74–C75"], "bonds_free_to_break_or_stay": ["P74–C76"]}, "outcome": "Two saddles were found on the path.", "values": [{"quantity": "barrier", "definition": "The energy of saddle 1 less that of the surface before the step. It's the path's largest rise from a minimum to a later saddle.", "eV": {"r²SCAN+rVV10": 2.59, "HSE06-D3(BJ)": 2.77, "rev-vdW-DF2": 2.71, "RPBE": 2.88}, "agreement": "The slab's 3 methods with dispersion span 0.18 eV, or 7% of r²SCAN+rVV10's value.", "zero_point_term_to_add_eV": {"r²SCAN+rVV10": -0.22}}, {"quantity": "reverse barrier", "definition": "The energy of saddle 1 less that of the path's end. It's the largest such rise on the way back from the path's end.", "eV": {"r²SCAN+rVV10": 1.34, "HSE06-D3(BJ)": 1.56, "rev-vdW-DF2": 1.53, "RPBE": 1.6}, "agreement": "The slab's 3 methods with dispersion span 0.22 eV, or 16% of r²SCAN+rVV10's value.", "zero_point_term_to_add_eV": {"r²SCAN+rVV10": -0.07}}, {"quantity": "reaction energy", "definition": "The energy of the products apart less that of the surface before the step. It's negative where the step releases energy. The surface after was relaxed from this path's end, and may not be in its lowest form.", "eV": {"r²SCAN+rVV10": 1.72, "HSE06-D3(BJ)": 1.77, "rev-vdW-DF2": 1.58, "RPBE": 1.02}, "agreement": "The slab's 3 methods with dispersion agree on the sign, and span 0.19 eV, or 11% of r²SCAN+rVV10's value. RPBE, without dispersion, has the same sign as r²SCAN+rVV10.", "zero_point_term_to_add_eV": {"r²SCAN+rVV10": -0.17}}, {"quantity": "reaction energy to the lowest product found", "definition": "The same equation's energy, to the lowest product of a separate search over sites and conformers, which was built by rule and relaxed by DFT. No path to that product was calculated. This case's series take this value. Its route or site, before it relaxed: with the group's P atom in the trough, on three atoms of the surface. In it Ga5 is bonded to P17, P3, P74 and P2; Ga6 is bonded to P3, P1 and P18; P9 is bonded to P74, Ga21, Ga12 and Ga11; Ga11 is bonded to H78, P8, P23 and P9; P74 is bonded to H88, P9 and Ga5; H78 is bonded to Ga11.", "eV": {"r²SCAN+rVV10": 1.26, "HSE06-D3(BJ)": 1.35, "rev-vdW-DF2": 1.13, "RPBE": 0.61}, "agreement": "The slab's 3 methods with dispersion agree on the sign, and span 0.22 eV, or 17% of r²SCAN+rVV10's value. RPBE, without dispersion, has the same sign as r²SCAN+rVV10."}, {"quantity": "reaction energy before anything leaves", "definition": "The energy of the path's end less that of the surface before the step.", "eV": {"r²SCAN+rVV10": 1.25, "HSE06-D3(BJ)": 1.21, "rev-vdW-DF2": 1.18, "RPBE": 1.28}, "agreement": "The slab's 3 methods with dispersion agree on the sign, and span 0.07 eV, or 6% of r²SCAN+rVV10's value. RPBE, without dispersion, has the same sign as r²SCAN+rVV10.", "zero_point_term_to_add_eV": {"r²SCAN+rVV10": -0.15}}, {"quantity": "desorption energy of what leaves", "definition": "The energy of the products apart less that of the path's end. It includes the surface's relaxation afterwards, and no barrier to it was searched for.", "eV": {"r²SCAN+rVV10": 0.47, "HSE06-D3(BJ)": 0.56, "rev-vdW-DF2": 0.41, "RPBE": -0.26}, "agreement": "The slab's 3 methods with dispersion agree on the sign, and span 0.15 eV, or 32% of r²SCAN+rVV10's value. RPBE, without dispersion, has the opposite sign to r²SCAN+rVV10.", "zero_point_term_to_add_eV": {"r²SCAN+rVV10": -0.02}}], "rate_constants": {"about": "log₁₀ of rates in s⁻¹ over one saddle at one site, by harmonic transition-state theory. Each takes its method's energies, and r²SCAN+rVV10's quantum vibrations of the atoms that the zero-point terms cover, with those under 50 cm⁻¹ raised to that. The spread is that of the methods with dispersion. It isn't the whole error, since tunnelling, other paths, anharmonic motion and the other atoms' entropy are left out. None is given where a barrier is too low for the theory, or from a molecule that the method binds by under 3kT. They haven't been checked against measurements, and aren't rates of growth or etching.", "tables": [{"of": "From the surface before the step over saddle 1.", "rates": [{"celsius": 400, "log10_per_second": {"r²SCAN+rVV10": -4.8, "HSE06-D3(BJ)": -6.2, "rev-vdW-DF2": -5.7, "RPBE": -7.0}, "spread_in_decades": 1.4}, {"celsius": 550, "log10_per_second": {"r²SCAN+rVV10": -1.5, "HSE06-D3(BJ)": -2.6, "rev-vdW-DF2": -2.2, "RPBE": -3.3}, "spread_in_decades": 1.1}, {"celsius": 700, "log10_per_second": {"r²SCAN+rVV10": 0.8, "HSE06-D3(BJ)": -0.1, "rev-vdW-DF2": 0.2, "RPBE": -0.7}, "spread_in_decades": 0.9}]}, {"of": "Backwards from the path's end over saddle 1. The molecule can desorb instead, so this doesn't rank gases by how readily they react.", "rates": [{"celsius": 400, "log10_per_second": {"r²SCAN+rVV10": 2.3, "HSE06-D3(BJ)": 0.7, "rev-vdW-DF2": 0.9, "RPBE": null}, "spread_in_decades": 1.6}, {"celsius": 550, "log10_per_second": {"r²SCAN+rVV10": 4.1, "HSE06-D3(BJ)": 2.7, "rev-vdW-DF2": 2.9, "RPBE": null}, "spread_in_decades": 1.4}, {"celsius": 700, "log10_per_second": {"r²SCAN+rVV10": 5.3, "HSE06-D3(BJ)": 4.1, "rev-vdW-DF2": 4.3, "RPBE": null}, "spread_in_decades": 1.2}]}]}, "notes": ["Where two minima follow each other on the path, the saddle between them wasn't located. They can differ in conformation or in bonding."], "states": {"about": "All of these are r²SCAN+rVV10's, unless a key names another method. An atom's number is its place in the cell, and a bonded neighbour is any atom within about 1.3 times the sum of the covalent radii, which at a saddle can be a mere contact. Energies count from the surface before the step, with any arriving gas far away. An imaginary wavenumber is from DFT's curvature along a direction that the optimiser's model gave, so its size is a lower limit. Stiff vibrations are the harmonic ones above 1300 cm⁻¹, of the atoms around the reacting bonds alone. Atoms' moments are Hirshfeld's. A slab's gap and edges are those of the whole thin slab at its k-points, surface states and underside included, so they aren't the material's own. Those points omit Γ, so they can overstate even the slab's gap, and serve only to compare states. Where a molecule has no bound empty level, its LUMO is a state of its box. The dipole is the whole cell's, and is positive where its positive end is on top.", "in_order": [{"state": "the surface before the step", "is": "a minimum", "energy_eV": 0.0, "lengths_Å": {"H77–P3": 6.08, "C76–H77": 1.09, "P74–C75": 1.89, "P74–C76": 2.73}, "bonded_neighbours_Å": {"P3": "Ga6 2.29, Ga15 2.34, Ga5 2.36", "P74": "H88 1.42, C75 1.89, Ga5 2.35", "C75": "C84 1.53, C80 1.53, C76 1.53, P74 1.89", "C76": "H79 1.09, H78 1.09, H77 1.09, C75 1.53", "H77": "C76 1.09"}, "bader_charges_e": {"P3": -0.82, "P74": 0.65, "C75": -0.35, "C76": 0.04, "H77": -0.02}, "gap_eV": {"r²SCAN+rVV10": 1.76, "HSE06-D3(BJ)": 2.28}, "band_edges_from_the_vacuum_eV": {"r²SCAN+rVV10": {"highest_filled": -5.35, "lowest_empty": -3.59}, "HSE06-D3(BJ)": {"highest_filled": -5.67, "lowest_empty": -3.39}}, "dipole_e_Å": -0.05}, {"state": "the path's start", "is": "a minimum", "energy_eV": 0.0, "lengths_Å": {"H77–P3": 2.94, "C76–H77": 1.09, "P74–C75": 1.89, "P74–C76": 2.79}}, {"state": "saddle 1", "is": "a saddle", "energy_eV": 2.59, "lengths_Å": {"H77–P3": 1.49, "C76–H77": 1.75, "P74–C75": 1.91, "P74–C76": 2.82}, "angles_deg": {"C76–H77–P3": 145}, "imaginary_wavenumber_per_cm": 595, "bonded_neighbours_Å": {"P3": "H77 1.49, Ga6 2.33, Ga15 2.36, Ga5 2.37", "P74": "H88 1.42, C75 1.91, Ga5 2.34", "C75": "C76 1.50, C80 1.53, C84 1.55, P74 1.91", "C76": "H79 1.09, H78 1.09, C75 1.50", "H77": "P3 1.49"}, "bader_charges_e": {"P3": -0.43, "P74": 0.63, "C75": -0.32, "C76": -0.09, "H77": -0.19}, "moments_muB": {"cell": 0.0, "C76": -0.54, "Ga4": 0.52, "P3": -0.16}, "gap_eV": {"r²SCAN+rVV10": 0.78, "HSE06-D3(BJ)": 1.1}, "dipole_e_Å": 0.15}, {"state": "intermediate 1", "is": "a minimum", "energy_eV": 2.41, "lengths_Å": {"H77–P3": 1.41, "C76–H77": 3.0, "P74–C75": 1.92, "P74–C76": 2.76}}, {"state": "intermediate 2", "is": "a minimum", "energy_eV": 1.81, "lengths_Å": {"H77–P3": 1.42, "C76–H77": 4.16, "P74–C75": 1.85, "P74–C76": 1.83}}, {"state": "saddle 2", "is": "a saddle", "energy_eV": 2.42, "lengths_Å": {"H77–P3": 1.42, "C76–H77": 4.29, "P74–C75": 2.33, "P74–C76": 1.9}, "angles_deg": {"C76–H77–P3": 99}, "imaginary_wavenumber_per_cm": 199, "bonded_neighbours_Å": {"P3": "H77 1.42, Ga15 2.29, Ga5 2.33, Ga6 2.49", "P74": "H88 1.41, C76 1.90, C75 2.33, Ga5 2.42", "C75": "C76 1.44, C84 1.49, C80 1.49, P74 2.33", "C76": "H79 1.09, H78 1.09, C75 1.44, P74 1.90", "H77": "P3 1.42"}, "bader_charges_e": {"P3": -0.13, "P74": 0.65, "C75": -0.05, "C76": -0.3, "H77": -0.5}, "gap_eV": {"r²SCAN+rVV10": 1.02, "HSE06-D3(BJ)": 1.32}, "dipole_e_Å": 0.58}, {"state": "the path's end", "is": "a minimum", "energy_eV": 1.25, "lengths_Å": {"H77–P3": 1.42, "C76–H77": 5.87, "P74–C75": 5.01, "P74–C76": 5.39}, "bonded_neighbours_Å": {"P3": "H77 1.42, Ga15 2.25, Ga5 2.35, Ga6 2.38", "P74": "H88 1.42, Ga5 2.39, Ga6 2.43", "C75": "C76 1.33, C80 1.50, C84 1.50", "C76": "H78 1.08, H79 1.08, C75 1.33", "H77": "P3 1.42"}, "bader_charges_e": {"P3": -0.15, "P74": 0.01, "C75": -0.02, "C76": -0.06, "H77": -0.49}, "gap_eV": {"r²SCAN+rVV10": 1.84, "HSE06-D3(BJ)": 2.33}, "dipole_e_Å": -0.11, "other_bonds_since_the_reactants": "Ga6–P74 formed"}, {"state": "the surface after the step", "is": "a minimum", "lengths_Å": {"H77–P3": 1.42}, "stiff_vibrations_per_cm": [2360, 2402], "bonded_neighbours_Å": {"P3": "H77 1.42, Ga15 2.25, Ga5 2.35, Ga6 2.38", "P74": "H88 1.42, Ga5 2.39, Ga6 2.43", "H77": "P3 1.42"}, "bader_charges_e": {"P3": -0.15, "P74": 0.02, "H77": -0.49}, "gap_eV": {"r²SCAN+rVV10": 1.79, "HSE06-D3(BJ)": 2.28}, "band_edges_from_the_vacuum_eV": {"r²SCAN+rVV10": {"highest_filled": -5.57, "lowest_empty": -3.79}, "HSE06-D3(BJ)": {"highest_filled": -5.84, "lowest_empty": -3.56}}, "dipole_e_Å": -0.23, "other_bonds_since_the_reactants": "Ga6–P74 formed"}, {"state": "the leaving gas", "is": "a molecule of C₄H₈", "bonded_neighbours_Å": {"C75": "C76 1.33, C84 1.50, C80 1.50", "C76": "H78 1.08, H79 1.08, C75 1.33"}, "bader_charges_e": {"C75": -0.01, "C76": -0.05}, "homo_lumo_gap_eV": {"r²SCAN+rVV10": 5.79, "HSE06-D3(BJ)": 6.19}}]}, "structures": {"about": "Positions in Å of the reacting groups and the atoms that hold them, with the vacuum along +z. The slab is periodic in its plane, so two bonded atoms may be printed a cell apart. The minima and saddles are r²SCAN+rVV10's.", "the path's start": "P3 7.70 1.09 15.15; Ga5 5.95 2.67 15.14; Ga6 9.59 2.24 14.60; Ga15 7.68 -0.01 13.10; P74 5.40 3.80 17.13; C75 6.74 3.37 18.40; C76 6.59 1.90 18.79; H77 6.83 1.24 17.96; H78 7.27 1.67 19.61; H79 5.57 1.68 19.13; C80 8.16 3.66 17.92; H81 8.87 3.45 18.73; H82 8.43 3.02 17.08; H83 8.28 4.70 17.62; C84 6.43 4.26 19.61; H85 7.15 4.05 20.41; H86 6.51 5.32 19.36; H87 5.43 4.07 20.00; H88 5.94 5.05 16.73", "saddle 1": "P3 7.67 1.34 14.81; Ga5 5.78 2.75 15.06; Ga6 9.76 2.34 14.55; Ga15 7.68 -0.16 13.00; P74 5.75 3.47 17.29; C75 7.42 2.87 18.01; C76 7.55 1.39 17.90; H77 7.73 0.89 16.23; H78 8.51 0.95 18.15; H79 6.68 0.77 18.11; C80 8.63 3.61 17.44; H81 9.57 3.17 17.81; H82 8.64 3.60 16.35; H83 8.62 4.66 17.73; C84 7.33 3.20 19.52; H85 8.26 2.92 20.02; H86 7.17 4.27 19.67; H87 6.50 2.67 20.00; H88 6.16 4.81 17.06", "saddle 2": "P3 7.79 1.23 14.76; Ga5 5.92 2.61 14.96; Ga6 9.54 2.87 15.45; Ga15 7.70 -0.14 12.93; P74 6.86 3.50 17.00; C75 4.96 4.09 18.21; C76 5.99 3.19 18.66; H77 7.60 0.36 15.87; H78 6.64 3.50 19.46; H79 5.73 2.13 18.72; C80 5.03 5.53 18.60; H81 4.38 5.70 19.47; H82 6.04 5.84 18.87; H83 4.66 6.18 17.80; C84 3.65 3.59 17.73; H85 2.90 3.71 18.53; H86 3.28 4.17 16.88; H87 3.67 2.53 17.47; H88 7.04 4.90 17.04", "the path's end": "P3 7.72 1.02 14.62; Ga5 6.17 2.71 15.10; Ga6 9.43 2.61 15.09; Ga15 7.70 -0.28 12.78; P74 7.79 3.24 16.77; C75 2.95 3.27 18.05; C76 2.82 2.01 18.46; H77 7.71 0.19 15.77; H78 3.64 1.49 18.95; H79 1.89 1.46 18.33; C80 4.22 4.05 18.22; H81 4.05 4.93 18.85; H82 5.01 3.45 18.67; H83 4.57 4.44 17.26; C84 1.83 4.00 17.38; H85 1.61 4.95 17.87; H86 2.13 4.31 16.36; H87 0.91 3.42 17.34; H88 7.80 4.66 16.78"}, "run_times": ["relaxations with the learned potential PET-MAD and D3(BJ) (88 atoms): 45 s on 8 vCPUs (AMD EPYC).", "search for the step's paths with the learned potential PET-MAD and D3(BJ) (88 atoms): 3,051 s on 16 vCPUs (Intel Xeon).", "r²SCAN+rVV10 relaxation in our DFT code, with the learned potential PET-MAD choosing the steps, 7 runs (76 to 88 atoms): 43 to 223 s each on 16 vCPUs (AMD EPYC, AMD EPYC 9755, Intel Xeon).", "r²SCAN+rVV10 single point in our DFT code, with a search for lower electronic states, 19 runs (76 to 88 atoms): 77 to 838 s each on 16 vCPUs (AMD EPYC, AMD EPYC 9755, Intel Xeon).", "r²SCAN+rVV10 search for saddles and their ends in our DFT code, with the learned potential PET-MAD choosing the steps, 2 runs (88 atoms): 3,494 to 14,833 s each on 16 vCPUs (AMD EPYC, Intel Xeon).", "search for the lowest product with the learned potential PET-MAD and D3(BJ), 2 runs (88 atoms): 133 to 883 s each on 16 vCPUs (AMD EPYC, Intel Xeon).", "r²SCAN+rVV10 relaxation of a molecule in our DFT code, with the learned potential PET-MAD choosing the steps (12 atoms): 52 s on 8 vCPUs (Intel Xeon).", "r²SCAN+rVV10 single point of a molecule in our DFT code, with a search for lower electronic states (12 atoms): 72 s on 8 vCPUs (Intel Xeon).", "rev-vdW-DF2 single point in our DFT code, with a search for lower electronic states, 2 runs (76 to 88 atoms): 95 to 150 s each on 16 vCPUs (AMD EPYC 9755, Intel Xeon).", "RPBE single point in our DFT code, with a search for lower electronic states, 2 runs (76 to 88 atoms): 85 to 111 s each on 16 vCPUs (AMD EPYC 9755, Intel Xeon 6975P-C).", "HSE06-D3(BJ) single point in our DFT code, with a search for lower electronic states, 2 runs (76 to 88 atoms): 20 to 24 s each on one H100.", "ωB97M-V single point in our DFT code, with a search for lower electronic states (76 atoms): 49 s on one H100.", "rev-vdW-DF2 single point of a molecule in our DFT code, with a search for lower electronic states (12 atoms): 42 s on 8 vCPUs (Intel Xeon).", "RPBE single point of a molecule in our DFT code, with a search for lower electronic states (12 atoms): 13 s on 8 vCPUs (Intel Xeon).", "HSE06-D3(BJ) single point of a molecule in our DFT code, with a search for lower electronic states (12 atoms): 51 s on 8 vCPUs (Intel Xeon).", "rev-vdW-DF2 single points on 4 structures in our DFT code, with a search for lower electronic states (88 atoms): 448 s on 16 vCPUs (AMD EPYC).", "RPBE single points on 4 structures in our DFT code, with a search for lower electronic states (88 atoms): 618 s on 16 vCPUs (Intel Xeon 6975P-C).", "HSE06-D3(BJ) single points on 4 structures in our DFT code, with a search for lower electronic states (88 atoms): 85 s on one H100.", "r²SCAN+rVV10 force constants by finite differences in our DFT code, 5 runs (76 to 88 atoms): 678 to 6,429 s each on 16 vCPUs (AMD EPYC 9755, Intel Xeon, Intel Xeon 6975P-C).", "r²SCAN+rVV10 force constants by finite differences in our DFT code (12 atoms): 510 s on 8 vCPUs (Intel Xeon)."]}